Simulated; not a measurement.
{"formula": "Ca2Mn2O7", "space_group": "P-1", "property": "electronic permittivity and Born charges", "method": {"name": "HSE06 perturbation theory, with the ions held, on the structure from r²SCAN+U (U = 1.7 eV on Mn), in its magnetic order", "program": "dft", "known_error": "In our tests of HSE06 on 15 magnetic insulators, beside four in which it gave no value or didn't finish, the electronic permittivity was typically 6% from the measured one, and no crystal's mean error was much over 10%, except in two compounds of Eu, whose values were 20 and 51% too high."}, "notes": ["The indices and the reflectance, at normal incidence, hold well below the gap and above the vibrations, and the polarisability is by Clausius and Mossotti's relation. A single permittivity is a mean over directions, and the single index and the reflectance follow from the mean electronic permittivity. The principal indices are listed lowest first, and the birefringence is their spread.", "Tensors have x along a and y in the plane of a and b, and a Born tensor is that of the atom at its site's listed position, with a row for each direction of the field. An element's sites are numbered in the structure's order.", "The structure's stability wasn't tested in HSE06.", "The remaining notes are on the crystal's structure and ground state.", "In our tests on oxides, the gap in r²SCAN with a U missed measured ones by 0.5 eV on average, and was about as often too wide as too narrow.", "r²SCAN+U can choose the wrong magnetic order, or give one to a crystal that really has none."], "caution": "The crystal's structure or ground state is in some doubt; see the notes after the results.", "values": {"electronic_permittivity": 4.04, "refractive_index": 2.01, "principal_refractive_indices": [1.925, 1.963, 2.136], "birefringence": 0.21, "reflectance_below_the_gap": 0.113, "electronic_polarisability_Å3_per_formula_unit": 16.8, "electronic_permittivity_tensor": [[4.27, -0.24, -0.28], [-0.24, 3.99, 0.17], [-0.28, 0.17, 3.87]], "born_charges_e": [{"site": "Ca1", "mean": 2.82, "tensor": [[2.67, 0.12, 0.21], [-0.23, 3.12, -0.06], [0.38, -0.02, 2.67]]}, {"site": "Ca2", "mean": 2.86, "tensor": [[2.82, 0.19, -0.05], [0.44, 2.72, 0.09], [-0.13, -0.25, 3.04]]}, {"site": "Mn1", "mean": 3.56, "tensor": [[4.62, -0.63, -0.47], [-0.93, 3.31, 0.15], [-1.23, 0.77, 2.75]]}, {"site": "Mn2", "mean": 3.67, "tensor": [[3.83, -0.5, -0.45], [-0.17, 3.78, 0.25], [0.12, -0.12, 3.4]]}, {"site": "O1", "mean": -1.8, "tensor": [[-2.3, 0.8, 0.69], [0.92, -1.01, -0.06], [0.65, -0.01, -2.1]]}, {"site": "O2", "mean": -1.83, "tensor": [[-1.41, -0.61, 0.91], [-0.46, -1.81, 0.69], [0.61, 0.82, -2.26]]}, {"site": "O3", "mean": -1.95, "tensor": [[-2.75, 0.95, -0.91], [0.92, -1.48, 0.45], [-0.97, 0.45, -1.63]]}, {"site": "O4", "mean": -1.62, "tensor": [[-1.15, -0.31, -0.55], [-0.42, -1.92, -0.86], [-0.57, -1.03, -1.79]]}, {"site": "O5", "mean": -1.96, "tensor": [[-1.65, -0.63, -0.38], [-0.91, -2.53, -0.73], [-0.34, -0.56, -1.7]]}, {"site": "O6", "mean": -1.72, "tensor": [[-1.88, -0.92, 0.43], [-0.56, -2.31, 0.7], [0.59, 0.66, -0.97]]}, {"site": "O7", "mean": -2.03, "tensor": [[-2.82, 1.54, 0.58], [1.39, -1.86, -0.63], [0.89, -0.72, -1.42]]}]}, "structure": {"cell": {"a": 6.619, "b": 6.881, "c": 6.911, "alpha": 87.23, "beta": 63.37, "gamma": 84.01}, "sites": [["Ca", "2i", 0.2286, 0.4329, 0.23], ["Ca", "2i", 0.2464, 0.8479, 0.8325], ["Mn", "2i", 0.2284, 0.9355, 0.3568], ["Mn", "2i", 0.3034, 0.3406, 0.7352], ["O", "2i", 0.0384, 0.9121, 0.6318], ["O", "2i", 0.1463, 0.1951, 0.9372], ["O", "2i", 0.1619, 0.4459, 0.6029], ["O", "2i", 0.2447, 0.7753, 0.179], ["O", "2i", 0.3743, 0.5157, 0.8533], ["O", "2i", 0.3833, 0.1227, 0.2482], ["O", "2i", 0.4536, 0.7985, 0.4336]], "relaxed_in": "r²SCAN+U (U = 1.7 eV on Mn)", "starting_structure": "a guess, made by putting other elements into another crystal's structure, and relaxing or resizing it with learned potentials"}, "ground_state": {"method": "r²SCAN+U", "program": "dft", "energy_above_hull_meV_per_atom": 104, "magnetic_order": "antiferromagnetic", "kind_of_order_is_decided_in_this_method": false}, "notes_on_the_results": {"notes": ["The remaining notes are on the crystal's structure and ground state.", "The magnetic order is undecided, since the lowest states are too close to rank with confidence.", "The gap depends on the order: in r²SCAN+U and on the same k-points, another state, with a net moment of 4.0 μB per formula unit, has a gap that is 0.38 eV narrower."]}, "run_times": {"this_property": ["HSE06 single point (22 atoms, 3×3×3 k-mesh, spin-polarised): 7.6 min on 16 vCPUs (AMD EPYC).", "HSE06 DFPT permittivity and Born charges with their ground state (22 atoms, 3×3×3 k-mesh, further k-points of its own for the field's response, spin-polarised): 8.8 min on 32 vCPUs (Intel Xeon).", "Together these used 6.7 vCPU-hours."]}}